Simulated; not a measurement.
{"formula": "YMg", "space_group": "Pm-3m", "property": "relaxed structure and ground state", "method": {"name": "HSEsol", "program": "dft", "in_general": "The crystal is relaxed with density functional theory in a plane-wave PAW code, using HSEsol, a hybrid of PBEsol with a quarter of exact exchange at short range, with spin. DFT starts from a learned potential's guess (PET-MAD or PET-OMat) where that lies near the starting structure, and from the starting structure too where the guess goes far. A few collinear magnetic orders are tried wherever a moment survives, and the relaxation keeps the starting symmetry unless such an order lowers it. All this is at 0 K, for perfectly ordered crystals, without zero-point energy, spin–orbit coupling, a Hubbard U or long-range dispersion forces. Here r²SCAN relaxes each crystal first and searches its magnetic orders. HSEsol then relaxes it again on a coarser k-mesh, and its energy is corrected to the usual mesh by the change that r²SCAN shows between the two. In HSE06, where we tested it, that leaves an error of about 2 meV per atom in an insulator, and up to 20 in a metal. Where both functionals give a crystal no moments and a gap of over 0.15 eV, and r²SCAN shows that the coarser mesh displaces its structure, that is corrected in the same way.", "caveats": ["HSEsol keeps HSE06's screening length, which HSE06's authors chose partly by its agreement with 13 solids' measured band gaps."]}, "notes": ["HSEsol began from r²SCAN's result, and ran on a coarser k-mesh. Its energy is corrected to the usual mesh by the change that r²SCAN shows between the two, which in a metal leaves it uncertain by 5 to 20 meV per atom."], "structure": {"cell": {"a": 3.784}, "sites": [["Y", "1a", 0, 0, 0], ["Mg", "1b", 0.5, 0.5, 0.5]], "relaxed_in": "HSEsol", "starting_structure": "a measured one from the Crystallography Open Database", "before_relaxation": {"space_group": "Pm-3m", "cell": {"a": 3.797}, "sites": [["Y", "1a", 0, 0, 0], ["Mg", "1b", 0.5, 0.5, 0.5]]}}, "values": {"volume_Å3_per_atom": 27.1, "density_g_per_cm3": 3.47, "formation_energy_eV_per_atom": -0.123, "band_gap_eV": 0.0, "magnetic_order": "none"}, "measured": ["Measured at an unlisted temperature: a = 3.797 Å (Zanicchi et al., Journal of the Less-Common Metals 142, L31, 1988; COD 1539461). The relaxed volume is 1.0% smaller."], "notes_on_the_results": {"notes": ["Relaxed YMg: space group Pm-3m, 2 atoms in the primitive cell, 27.10 Å³ per atom, 3.47 g/cm³", "Neighbours: Y has 8 Mg at 3.28 Å and 6 Y at 3.78 Å. Mg has 8 Y at 3.28 Å [cube]. The shortest Mg–Mg distance is 3.78 Å.", "Formation energy: −0.123 eV per atom, from hcp Y (space group P6_3/mmc, ferromagnetic in the lowest state that our search found in HSEsol, unlike the real metal) and hcp Mg (space group P6_3/mmc).", "Magnetism: no moments. No lower state with moments came from a search in r²SCAN.", "r²SCAN had relaxed the crystal to 27.76 Å³ per atom.", "Band gap (HSEsol): none, so it is a metal."]}, "run_times": {"this_calculation": ["r²SCAN single point, 11 runs: from 2 s (2 atoms, 11×11×11 k-mesh, light settings) to 5 s (4 atoms, 512 k-points, spin-polarised, light settings) on 4 vCPUs (AMD EPYC), summing to 37 s.", "r²SCAN relaxation, 2 runs (2 atoms): 3 s (13×13×13 k-mesh, 2 steps) and 5 s (4,000 k-points, 4 steps) on 4 vCPUs (AMD EPYC).", "HSEsol relaxation (2 atoms, 864 k-points, 3 steps): 54 s on 16 vCPUs (Intel Xeon).", "Together these used 17 vCPU-minutes."]}}